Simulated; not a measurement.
{"formula": "CuCdAlTe3", "space_group": "Cm", "property": "point defect", "of": {"defect": "Cu vacancy"}, "method": {"name": "DD-RSH-CAM supercell at one k-point, with the atoms held where r²SCAN+rVV10 left them after a search in PBEsol, and corrected for its size", "program": "VASP 6.6.1, with our DFT code for the band gap and the permittivities, and pydefect 0.10.1 for the correction", "known_error": "This sort of defect wasn't checked systematically, but donors' levels deeper than 0.1 eV were 0.4 eV from measured ones on average, and anion vacancies' 0.2 eV."}, "notes": ["Charges from +1 to −1 were calculated, in a supercell of 48 atoms whose images lie 10.7 Å apart. There, at one mean-value k-point, away from Γ, VASP relaxed six defect structures with PBEsol, and then, with r²SCAN+rVV10, the best at each charge that the defect held. A relaxation stops, often at its first step in the second functional, once it is predicted to gain under 4 meV more in the first or 8 meV in the second, and that gain is counted. One that runs out of steps may have up to 50 meV left. The size correction (after Kumagai and Oba) uses a static permittivity of 10.5 to 10.7 by axis.", "The remaining notes are on the crystal's structure and ground state.", "r²SCAN+rVV10 puts Cu's and Ag's filled d levels too high, so such a compound's gap is typically 0.6 to 1.1 eV too narrow, and can close."], "caution": "Some of these results are doubtful; see the notes after them.", "values": {"host_band_gap_eV": 1.89, "stable_charges": [0, -1], "transition_levels": [{"charges": "0/-1", "above_valence_band_eV": null, "below_conduction_band_eV": null}]}, "structure": {"cell": {"a": 14.451, "b": 4.342, "c": 6.21, "beta": 115.33}, "sites": [["Cu", "2a", 0, 0, 0], ["Cd", "2a", 0.3326, 0, 0.3168], ["Al", "2a", 0.6598, 0, 0.6341], ["Te", "2a", 0.1513, 0, 0.8802], ["Te", "2a", 0.5046, 0, 0.2199], ["Te", "2a", 0.8347, 0, 0.606]], "relaxed_in": "r²SCAN+rVV10", "starting_structure": "a calculated one, made by putting other elements into a structure from the Materials Project or the Crystallography Open Database and relaxing it with the learned potential PET-OMat"}, "ground_state": {"method": "r²SCAN+rVV10", "program": "our DFT code", "energy_above_hull_meV_per_atom": 16, "magnetic_order": "none"}, "repeats": [{"of": "the study of a defect in DD-RSH-CAM", "report": ["Where the record gives no value, any figure that this repeat has for it isn't a value either.", "Our DFT code repeated one DD-RSH-CAM run for each charge that counts, on the structure that was picked from VASP's runs, with its own PAW files. Counting from the valence-band top, it has (0/−1) shallow, about 0.043 eV from the valence-band top by a hydrogen-like model (0.07 eV). VASP's values are in brackets. Any hydrogen-like estimate comes from our DFT code's own mass. The gap, the step from the supercell's k-point to the true valence-band top and the permittivity weren't repeated. Our DFT code's orbitals weren't examined, so VASP's runs decide which states count. A shallow level is a hydrogen-like estimate, and the search for a deeper state wasn't repeated.", "VASP finds no donor level, and the states that our DFT code repeated give none."], "run_times": {"this_calculation": ["Our DFT code, DD-RSH-CAM single point, 3 runs (1 k-point): from 6.3 min (47 atoms, charged cell) to 17 min (47 atoms, spin-polarised) on 16 vCPUs (AMD EPYC), summing to 30 min.", "pydefect, finite-size charge corrections: 2 s on 4 vCPUs (Intel Xeon).", "Our DFT code, r²SCAN+rVV10 single point with band energies (6 atoms, 135 k-points, bands at 26 k-points): 19 s on 4 vCPUs (AMD EPYC).", "Together these used 8.0 vCPU-hours."]}}], "notes_on_the_results": {"notes": ["VASP then ran DD-RSH-CAM on two of the defect's structures and on the perfect cell, with the atoms held. Those are the states that were stable in r²SCAN or might become so, and the hybrid hasn't tested any other charge. The valence-band top is the perfect cell's highest level, moved by r²SCAN's step from its k-point to the true top, and the gap of 1.9 eV is DD-RSH-CAM's by our DFT code. These values leave out spin–orbit coupling, which narrows the ground state's gap by 0.10 eV. DD-RSH-CAM's share of exact exchange falls from 100% at short range to 12% at long range, which is the inverse of the crystal's electronic permittivity, and is half way between at 0.4 Å. In our tests DD-RSH-CAM gives Cu₂O its measured gap, but makes those of CuCl, CuBr and CuI 0.5 to 0.8 eV too wide.", "A carrier is widely spread in the hybrid. In so small a cell its exchange with itself and the size correction then make its level too deep, so that isn't settled. In our tests such acceptors came out 0.15 to 0.35 eV deeper than measured.", "As the Fermi level rises through the gap, the defect's charge goes from 0 to −1. (0/−1) isn't settled, and came out 0.07 eV above the valence-band top and 1.82 eV below the conduction-band bottom. No positive state was found to be stable in the gap.", "Counting from the valence-band top, the study from r²SCAN+rVV10's energies, in HSE06's gap of 1.5 eV, has (0/−1) shallow, about 0.043 eV from the valence-band top by a hydrogen-like model.", "At a charge of −1, its 4 nearest Te (at first 2.55 to 2.59 Å away) move about 0.1 Å inwards. At a charge of 0, with one unpaired electron and 57% of the atoms' spin on four Te, its 4 nearest Te (at first 2.55 to 2.59 Å away) move about 0.1 Å inwards.", "At a charge of 0 a carrier has a wide orbital, which in so small a cell gains up to 0.20 eV too much by exchange with itself, so it may be bound that much less."]}, "run_times": {"this_property": ["Our DFT code, r²SCAN DFPT permittivity and Born charges with their ground state (6 atoms, 135 k-points, further k-points of its own for the field's response): 32 s on 16 vCPUs (AMD EPYC).", "Our DFT code, RPA@r²SCAN dielectric matrix at one q-point with its ground state (6 atoms, 4 k-points, 735 empty bands, 150 eV screening cutoff): 12 s on 16 vCPUs (AMD EPYC).", "Our DFT code, DD-RSH-CAM single point (6 atoms, 72 k-points): 71 s on 16 vCPUs (AMD EPYC).", "Our DFT code, DD-RSH-CAM's screened stand-in single point with band energies (6 atoms, 72 k-points, bands at 2 k-points): 2.0 min on 16 vCPUs (AMD EPYC).", "Our DFT code, r²SCAN single point, 2 runs (6 atoms): 11 s (48 k-points) and 22 s (243 k-points) on 4 vCPUs (AMD EPYC).", "Our DFT code, r²SCAN single point with band energies, 3 runs (6 atoms): from 10 s (48 k-points, bands at 5 k-points) to 23 s (48 k-points, bands at 110 k-points) on 4 vCPUs (AMD EPYC), summing to 46 s.", "Our DFT code, HSE06 single point with band energies (6 atoms, 72 k-points, bands at 1 k-point): 59 s on 16 vCPUs (AMD EPYC).", "Our DFT code, r²SCAN DFPT Γ-point phonons, permittivity and Born charges with their ground state (6 atoms, 135 k-points, further k-points of its own for the field's response): 52 s on 16 vCPUs (AMD EPYC).", "pydefect, finite-size charge corrections, 13 runs: 2 to 3 s each on 4 vCPUs, summing to 29 s.", "Its runs, timed or not, include those on the perfect crystal, and the semilocal search for the defect's structures."]}}